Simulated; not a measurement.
{"step": "SiHF* → SiH* + F*", "face": "NiSi(111)", "about": "Part of a network of reactions for the thermal atomic layer deposition of NiSi on itself. The slab was cut from the crystal at rev-vdW-DF2's lattice (a = 5.156, b = 3.364, c = 5.600 Å), and is 8.2 Å thick, with its lowest 57% of atoms held and Ni and Si outermost. In rev-vdW-DF2 it had the lowest surface energy, by only 1 to 3%, of 39 endings of 9 low-index faces that aren't polar, each in its smallest cell, at chemical potentials midway between those of the film's equilibria with its two neighbouring solids. In rev-vdW-DF2's tests of this slab with Cl, CO and an adatom, a finer k-mesh than the energies' moved an energy of adsorption by up to 0.01 eV (0.8%), a wider cell (where the site was the same) by 0.009 eV (0.7%), and more held layers by 0.03 eV (2.3%), where the percentages are of those energies' mean size.", "method": "Plane-wave PAW DFT in our DFT code. rev-vdW-DF2 made the structures and vibrations, from starts that learned potentials proposed, and r²SCAN+rVV10, optB88-vdW and RPBE are single points on those structures. optB88-vdW is close kin to rev-vdW-DF2, so their agreement shows little, and RPBE has no dispersion, so it binds large fragments too weakly. A star marks what is adsorbed. Each fragment is alone in its cell on a clean face, where a film that grows is crowded and rough. Energies are electronic, with no zero-point energy unless they say so. The slab is Ni42Si48, with its lowest 51 atoms held, in a cell of 1.16 nm² by 25 Å, with a dipole correction. Its k-mesh is 2×2 shifted for structures and 3×3 shifted for energies, which are extrapolated from a Gaussian smearing of 0.2 eV. Each energy had a search for lower electronic states. rev-vdW-DF2's also tested for a magnet, and the other methods have spin only where it found one. Wavenumbers are with the slab held still, so by the reduced mass the stretch of a bond to one of its atoms is too low, by up to about half where that atom is much the lighter. Reactants and products are each at their lowest found, and apart, from runs that aren't among those timed here. Atoms count as bonded within 1.22 times the sum of their covalent radii plus 0.1 Å, and hollows of different stacking aren't told apart.", "search": "The learned potential PET-MAD began 18 scans and 40 guesses with the bonds half made, and refined the lowest, which it also tried at 24 other places. Another learned potential climbed from 32 copies of the lowest tops. DFT tried 2 of the lowest paths, and a lower one may exist. Moves between sites and conformers are taken to be faster than the step. One calculator jumped between all these structures, which is the likely cause of any warning on its trajectory's energy.", "known_errors": ["Against 15 barriers of small molecules on Ru, Rh, Ir and NiAl, derived from measurements (three are those of functionals that match molecular beams, one of them RPBE), the mean absolute error was 0.41 eV (46% of the mean size) in rev-vdW-DF2, 0.50 (55%) in r²SCAN+rVV10, 0.35 (39%) in optB88-vdW and 0.16 (18%) in RPBE. On average rev-vdW-DF2 put the 7 from the gas 0.56 eV (77%) too low, the 5 splittings on the surface 0.29 eV (31%) too low and the 3 recombinations 0.28 eV (22%) too high. In rev-vdW-DF2, 29 differences between them of over 0.2 eV (0.87 on average) were 58% off, and 86% had the right sign. So rev-vdW-DF2 missed our pass mark (0.2 eV and 25%, with differences under 50% off and 85% right in sign). RPBE met it. Trends between faces are barely tested. No measured case had a halogen, a precursor or a large ligand, or was on Mo or a silicide.", "A random 162 steps were searched again on PET-MAD alone, about three times as hard and from another seed. In rev-vdW-DF2 its top was over 0.1 eV lower (about 14% of a typical barrier) in 24, and that much higher in 11. Only 10 of the lower ones were converged saddles that lead to the products, and those were at most 0.5 eV lower.", "As a test of the program alone, VASP made r²SCAN+rVV10 single points on the same structures for 1099 steps of smaller fragments without spin. Its barriers differed from our DFT code's by a mean 0.004 eV (0.6% of their mean size), and by at most 0.03."], "outcome": "The top is a saddle that was converged on DFT's forces, with a negative curvature along its mode. DFT relaxations from its two sides gave the structures before and after it. Those could stop at 0.05 eV/Å, so either may be a shelf and no true minimum.", "top_above_the_reactants_eV": {"rev-vdW-DF2": 0.36, "r²SCAN+rVV10": 0.25, "optB88-vdW": 0.43, "RPBE": 0.54, "range": "0.29 eV, 73% of their mean size (0.18 eV without RPBE)"}, "reaction_energy_eV": {"rev-vdW-DF2": -0.88, "r²SCAN+rVV10": -1.13, "optB88-vdW": -0.79, "RPBE": -0.83, "range": "0.34 eV, 37% of their mean size (0.34 eV without RPBE)", "signs": "agree"}, "rates": {"about": "By transition-state theory, at kT/h over the highest in free energy of the top and the two sides, with no tunnelling, diffusion or count of equivalent paths. Where two fragments meet, a constant is per site, and is to be multiplied by both coverages. The adsorbate's atoms vibrate harmonically on a rigid slab, with imaginary modes and those under 50 cm⁻¹ raised to that, which understates the entropy of what is loosely bound.", "°C": [200, 300, 400], "forward": {"rev-vdW-DF2_zero_point_change_to_the_top_eV": -0.02, "rev-vdW-DF2_prefactor_over_the_top_at_300_°C_per_s": "1.3e+12", "log10_rate_constant_per_s": {"rev-vdW-DF2": [8.5, 9.1, 9.6], "r²SCAN+rVV10": [9.6, 10.1, 10.4], "optB88-vdW": [7.7, 8.5, 9.0], "RPBE": [6.5, 7.5, 8.2], "range": [3.1, 2.6, 2.2], "range_without_RPBE": [1.9, 1.6, 1.4]}}, "backward": {"rev-vdW-DF2_zero_point_change_to_the_top_eV": 0.0, "rev-vdW-DF2_prefactor_over_the_top_at_300_°C_per_s": "3.4e+12", "log10_rate_constant_per_s": {"rev-vdW-DF2": [-0.7, 1.6, 3.3], "r²SCAN+rVV10": [-2.2, 0.4, 2.2], "optB88-vdW": [-0.4, 1.8, 3.4], "RPBE": [-2.1, 0.5, 2.3], "range": [1.8, 1.4, 1.2], "range_without_RPBE": [1.8, 1.4, 1.2]}}}, "in_rev-vdW-DF2": {"apart": {"SiHF*": "Si to 2 Si", "F*": "F to 1 Si", "SiH*": "Si to 2 Ni and 3 Si"}, "along_the_path": {"before": {"eV_against_the_top_on_the_structures_mesh": -0.05, "parting_F1–Si2_Å": 1.65, "bonded": "Si to 1 Ni and 2 Si"}, "top": {"eV_against_the_top_on_the_structures_mesh": 0.0, "parting_F1–Si2_Å": 1.74, "bonded": "F to 1 Si; Si to 1 Ni and 2 Si"}, "after": {"eV_against_the_top_on_the_structures_mesh": -0.48, "parting_F1–Si2_Å": 3.05, "bonded": "F to 1 Si; Si to 1 Ni and 3 Si"}}, "at_the_top": {"bonds_to_the_slab_Å": {"F1–Si(s)": [2.22], "Si2–Ni(s)": [2.31], "Si2–Si(s)": [2.33, 2.71]}, "own_bonds_Å": {"F1–Si2": 1.74, "Si2–H3": 1.5}, "bader_charge_e": -0.13, "bader_charges_e": {"F1": -0.88, "Si2": 1.37, "H3": -0.62}, "work_function_eV": {"clean": 4.92, "with_it": 4.87}, "d_band_centre_of_the_bonded_atoms_when_clean_eV": -2.02, "largest_move_of_a_slab_atom_Å": 0.85, "wavenumbers_cm-1": "78i 155 181 258 303 517 531 786 2113", "structure_Å": "F1 0.00 0.00 1.58; Si2 -1.49 0.76 1.12; H3 -1.92 1.09 2.51; Si(s) 1.39 -0.49 -0.08; Si(s) -0.89 2.53 -0.27; Si(s) -1.88 -1.54 -0.26; Ni(s) -3.33 0.25 -0.20"}}, "notes_on_the_results": {"doubts": ["The top moves an atom of the slab by 0.85 Å, so it doesn't simply lie on the face as that was cut."]}, "run_times": ["a search for a fragment's poses with the learned potential PET-MAD (93 atoms): 226 s on 16 vCPUs (AMD EPYC).", "a search for a step's saddles with the learned potential PET-MAD (93 atoms): 1,719 s on 16 vCPUs (AMD EPYC).", "rev-vdW-DF2 search for a saddle and its ends in our DFT code, with the learned potential PET-MAD choosing the steps, 2 runs (93 atoms): 493 to 520 s each on 16 vCPUs (AMD EPYC).", "rev-vdW-DF2 relaxation of a slab in our DFT code (90 atoms): 40 s on 16 vCPUs (AMD EPYC).", "rev-vdW-DF2 single point on a slab in our DFT code, with a search for lower electronic states, 3 runs (90 to 93 atoms): 27 to 413 s each on 16 vCPUs (AMD EPYC).", "r²SCAN+rVV10 single point on a slab in our DFT code, with a search for lower electronic states, 2 runs (90 to 93 atoms): 126 to 200 s each on 16 vCPUs (AMD EPYC).", "optB88-vdW single point on a slab in our DFT code, with a search for lower electronic states, 2 runs (90 to 93 atoms): 44 to 96 s each on 16 vCPUs (AMD EPYC).", "RPBE single point on a slab in our DFT code, with a search for lower electronic states, 2 runs (90 to 93 atoms): 29 to 71 s each on 16 vCPUs (AMD EPYC).", "searches for saddles and their ends with a learned potential, and not DFT (93 atoms): 17 s on one shared H100.", "rev-vdW-DF2 force constants of an adsorbate by finite differences in our DFT code (93 atoms): 435 s on 16 vCPUs (AMD EPYC)."]}